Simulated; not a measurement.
{"formula": "RbCdB3O6", "space_group": "C2/c", "property": "spin–orbit splittings at the band edges", "method": {"name": "r²SCAN with spin–orbit coupling", "program": "dft", "known_error": "In our tests on 11 semiconductors with no atom heavier than tellurium, r²SCAN's split-off energies were typically 5% under the measured ones (in Carrier and Wei, arXiv:cond-mat/0403409), while its gaps are usually too narrow, and its spin splittings have had only one test against measurement (Sakano et al., arXiv:1205.3005)."}, "notes": ["The bands, and so the gap, were made self-consistent with spin–orbit coupling, with no atom moved.", "The crystal has an inversion, which with time reversal keeps every level twofold, so no band's spins are split.", "Coordinates of k are in the reciprocal axes of the conventional cell.", "The remaining notes are on the crystal's structure and ground state.", "The gap in r²SCAN is typically 20 to 30% too narrow, by our tests."], "structure": {"cell": {"a": 7.409, "b": 13.36, "c": 12.627, "beta": 106.34}, "sites": [["Rb", "8f", 0.1884, 0.0059, 0.3702], ["Cd", "8f", 0.1697, 0.3231, 0.8775], ["B", "8f", 0.0091, 0.3224, 0.4111], ["B", "8f", 0.2342, 0.442, 0.3726], ["B", "8f", 0.2354, 0.2374, 0.6592], ["O", "8f", 0.0774, 0.4198, 0.4099], ["O", "8f", 0.1068, 0.2451, 0.3781], ["O", "8f", 0.1425, 0.3136, 0.6877], ["O", "8f", 0.1469, 0.3067, 0.0584], ["O", "8f", 0.1801, 0.1382, 0.6659], ["O", "8f", 0.1964, 0.0331, 0.1249]], "relaxed_in": "r²SCAN", "starting_structure": "a calculated one from the Materials Project"}, "values": {"r²SCAN_gap_without_the_coupling_eV": 4.33, "r²SCAN_gap_with_the_coupling_eV": 4.33, "valence_top_at": "near k = (0.31, 0.02, −0.54)", "conduction_bottom_at": "Γ", "valence_spin_splitting_meV": 0, "valence_spin_splitting_coefficient_α_eV_Å": 0, "conduction_spin_splitting_meV": 0, "conduction_spin_splitting_coefficient_α_eV_Å": 0}, "ground_state": {"method": "r²SCAN", "program": "dft", "energy_above_hull_meV_per_atom": 11, "magnetic_order": "none"}, "notes_on_the_results": {"notes": ["Without the coupling, neither edge is a threefold level that lies clear of the other bands, so no split-off energy is given."]}, "run_times": {"this_property": ["r²SCAN+SOC single point with band energies (44 atoms, 18 k-points, with a search for the band edges over many further k-points): 31 s on 16 vCPUs (AMD EPYC)."]}}